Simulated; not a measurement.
{"step": "CH2N* → HCN* + H*", "face": "Mo₃Si(110)", "about": "Part of a network of reactions for the thermal atomic layer deposition of Mo3Si on itself. The slab was cut from the crystal at rev-vdW-DF2's lattice (a = 4.891 Å), and is 6.7 Å thick, with its lowest 44% of atoms held and Si outermost. In rev-vdW-DF2 it had the lowest surface energy of 15 endings of 5 low-index faces that aren't polar, each in its smallest cell, at chemical potentials midway between those of the film's equilibria with its two neighbouring solids. In rev-vdW-DF2's tests of this slab with Cl, CO and an adatom, a finer k-mesh than the energies' moved an energy of adsorption by up to 0.008 eV (0.5%), a wider cell (where the site was the same) by 0.005 eV (0.3%), and more held layers by 0.05 eV (3.1%), where the percentages are of those energies' mean size.", "method": "Plane-wave PAW DFT in our DFT code. rev-vdW-DF2 made the structures and vibrations, from starts that learned potentials proposed, and r²SCAN+rVV10, optB88-vdW and RPBE are single points on those structures. optB88-vdW is close kin to rev-vdW-DF2, so their agreement shows little, and RPBE has no dispersion, so it binds large fragments too weakly. A star marks what is adsorbed. Each fragment is alone in its cell on a clean face, where a film that grows is crowded and rough. Energies are electronic, with no zero-point energy unless they say so. The slab is Mo48Si24, with its lowest 32 atoms held, in a cell of 1.35 nm² by 22.5 Å, with a dipole correction. Its k-mesh is 2×2 shifted for structures and 3×3 shifted for energies, which are extrapolated from a Gaussian smearing of 0.2 eV. Each energy had a search for lower electronic states. rev-vdW-DF2's also tested for a magnet, and the other methods have spin only where it found one. Wavenumbers are with the slab held still, so by the reduced mass the stretch of a bond to one of its atoms is too low, by up to about half where that atom is much the lighter. Reactants and products are each at their lowest found, and apart, from runs that aren't among those timed here. Atoms count as bonded within 1.22 times the sum of their covalent radii plus 0.1 Å, and hollows of different stacking aren't told apart.", "search": "The learned potential PET-MAD began 18 scans and 40 guesses with the bonds half made, and refined the lowest, which it also tried at 24 other places. Another learned potential climbed from 32 copies of the lowest tops. DFT tried 3 of the lowest paths, and a lower one may exist. Moves between sites and conformers are taken to be faster than the step. One calculator jumped between all these structures, which is the likely cause of any warning on its trajectory's energy.", "known_errors": ["Against 15 barriers of small molecules on Ru, Rh, Ir and NiAl, derived from measurements (three are those of functionals that match molecular beams, one of them RPBE), the mean absolute error was 0.41 eV (46% of the mean size) in rev-vdW-DF2, 0.50 (55%) in r²SCAN+rVV10, 0.35 (39%) in optB88-vdW and 0.16 (18%) in RPBE. On average rev-vdW-DF2 put the 7 from the gas 0.56 eV (77%) too low, the 5 splittings on the surface 0.29 eV (31%) too low and the 3 recombinations 0.28 eV (22%) too high. In rev-vdW-DF2, 29 differences between them of over 0.2 eV (0.87 on average) were 58% off, and 86% had the right sign. So rev-vdW-DF2 missed our pass mark (0.2 eV and 25%, with differences under 50% off and 85% right in sign). RPBE met it. Trends between faces are barely tested. No measured case had a halogen, a precursor or a large ligand, or was on Mo or a silicide.", "A random 162 steps were searched again on PET-MAD alone, about three times as hard and from another seed. In rev-vdW-DF2 its top was over 0.1 eV lower (about 14% of a typical barrier) in 24, and that much higher in 11. Only 10 of the lower ones were converged saddles that lead to the products, and those were at most 0.5 eV lower.", "As a test of the program alone, VASP made r²SCAN+rVV10 single points on the same structures for 1099 steps of smaller fragments without spin. Its barriers differed from our DFT code's by a mean 0.004 eV (0.6% of their mean size), and by at most 0.03."], "outcome": "The top is a saddle that was converged on DFT's forces, with a negative curvature along its mode. DFT relaxations from its two sides gave the structures before and after it. Those could stop at 0.05 eV/Å, so either may be a shelf and no true minimum.", "top_above_the_reactants_eV": {"rev-vdW-DF2": 1.15, "r²SCAN+rVV10": 1.17, "optB88-vdW": 1.25, "RPBE": 1.22, "range": "0.10 eV, 8% of their mean size (0.10 eV without RPBE)"}, "reaction_energy_eV": {"rev-vdW-DF2": 0.6, "r²SCAN+rVV10": 0.6, "optB88-vdW": 0.71, "RPBE": 0.82, "range": "0.22 eV, 32% of their mean size (0.11 eV without RPBE)", "signs": "agree"}, "rates": {"about": "By transition-state theory, at kT/h over the highest in free energy of the top and the two sides, with no tunnelling, diffusion or count of equivalent paths. Where two fragments meet, a constant is per site, and is to be multiplied by both coverages. The adsorbate's atoms vibrate harmonically on a rigid slab, with imaginary modes and those under 50 cm⁻¹ raised to that, which understates the entropy of what is loosely bound.", "°C": [200, 300, 400], "forward": {"rev-vdW-DF2_zero_point_change_to_the_top_eV": -0.17, "rev-vdW-DF2_prefactor_over_the_top_at_300_°C_per_s": "8.8e+12", "log10_rate_constant_per_s": {"rev-vdW-DF2": [2.4, 4.3, 5.6], "r²SCAN+rVV10": [2.2, 4.1, 5.5], "optB88-vdW": [1.4, 3.5, 4.9], "RPBE": [1.6, 3.7, 5.1], "range": [1.0, 0.8, 0.7], "range_without_RPBE": [1.0, 0.8, 0.7]}}, "backward": {"rev-vdW-DF2_zero_point_change_to_the_top_eV": -0.05, "rev-vdW-DF2_prefactor_over_the_top_at_300_°C_per_s": "1.6e+13", "log10_rate_constant_per_s": {"rev-vdW-DF2": [7.8, 8.8, 9.5], "r²SCAN+rVV10": [7.4, 8.5, 9.3], "optB88-vdW": [7.9, 8.9, 9.6], "RPBE": [9.3, 10.1, 10.6], "range": [1.9, 1.6, 1.3], "range_without_RPBE": [0.5, 0.4, 0.3]}}}, "in_rev-vdW-DF2": {"apart": {"CH2N*": "C to 1 Mo; N to 2 Mo and 1 Si", "HCN*": "C to 1 Mo and 1 Si; N to 2 Mo and 1 Si", "H*": "H to 3 Mo"}, "along_the_path": {"before": {"eV_against_the_top_on_the_structures_mesh": -0.5, "parting_C1–H3_Å": 1.11, "bonded": "C to 1 Mo and 1 Si; N to 2 Mo and 1 Si"}, "top": {"eV_against_the_top_on_the_structures_mesh": 0.0, "parting_C1–H3_Å": 1.68, "bonded": "C to 1 Mo and 1 Si; H to 1 Mo; N to 2 Mo and 1 Si"}, "after": {"eV_against_the_top_on_the_structures_mesh": -0.37, "parting_C1–H3_Å": 2.52, "bonded": "C to 1 Mo and 1 Si; H to 1 Mo and 1 Si; N to 2 Mo and 1 Si"}}, "at_the_top": {"bonds_to_the_slab_Å": {"C1–Si(s)": [1.97], "C1–Mo(s)": [2.23], "H3–Mo(s)": [1.77], "N4–Si(s)": [1.85], "N4–Mo(s)": [2.06, 2.42]}, "own_bonds_Å": {"C1–H2": 1.1, "C1–N4": 1.41}, "bader_charge_e": -1.82, "bader_charges_e": {"C1": -0.32, "H2": 0.07, "H3": -0.15, "N4": -1.44}, "work_function_eV": {"clean": 4.7, "with_it": 4.51}, "d_band_centre_of_the_bonded_atoms_when_clean_eV": -0.28, "largest_move_of_a_slab_atom_Å": 0.13, "wavenumbers_cm-1": "821i 231 344 383 453 537 653 917 1026 1139 1712 2992", "structure_Å": "C1 0.00 0.00 1.31; H2 -0.24 -0.11 2.38; H3 -1.62 0.43 1.15; N4 0.72 1.14 0.90; Mo(s) -1.11 0.51 -0.55; Si(s) 0.52 -1.45 0.09; Mo(s) 2.07 0.86 -0.63; Si(s) 0.37 2.75 0.05"}}, "run_times": ["a search for a fragment's poses with the learned potential PET-MAD (76 atoms): 127 s on 16 vCPUs (Intel Xeon).", "a search for a step's saddles with the learned potential PET-MAD (76 atoms): 852 s on 16 vCPUs (Intel Xeon).", "rev-vdW-DF2 search for a saddle and its ends in our DFT code, with the learned potential PET-MAD choosing the steps, 2 runs (76 atoms): 359 to 405 s each on 16 vCPUs (AMD EPYC).", "rev-vdW-DF2 relaxation of a slab in our DFT code (72 atoms): 31 s on 16 vCPUs (AMD EPYC).", "rev-vdW-DF2 single point on a slab in our DFT code, with a search for lower electronic states, 3 runs (72 to 76 atoms): 19 to 631 s each on 16 vCPUs (AMD EPYC, Intel Xeon).", "r²SCAN+rVV10 single point on a slab in our DFT code, with a search for lower electronic states, 2 runs (72 to 76 atoms): 95 to 174 s each on 16 vCPUs (AMD EPYC).", "optB88-vdW single point on a slab in our DFT code, with a search for lower electronic states, 2 runs (72 to 76 atoms): 30 to 124 s each on 16 vCPUs (AMD EPYC, Intel Xeon).", "RPBE single point on a slab in our DFT code, with a search for lower electronic states, 2 runs (72 to 76 atoms): 39 to 92 s each on 16 vCPUs (AMD EPYC, Intel Xeon).", "searches for saddles and their ends with a learned potential, and not DFT (76 atoms): 16 s on one shared H100.", "rev-vdW-DF2 force constants of an adsorbate by finite differences in our DFT code (76 atoms): 313 s on 16 vCPUs (AMD EPYC)."]}